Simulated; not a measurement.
{"formula": "KNaCdSnS4", "space_group": "I-4", "property": "relaxed structure and formation energy", "method": {"name": "r²SCAN+rVV10", "program": "dft"}, "notes": ["A learned potential took the relaxation's first steps, and DFT finished it. No distortion of lower symmetry was looked for, except any that an order of spins or orbitals brings, so the crystal may be unstable against one.", "The values with spin–orbit coupling rest on a further run, with no atom moved. All the others leave it out.", "The hull is built from a list of measured and predicted phases of these elements, in the same method. Most of those were relaxed by a learned potential and then loosely by DFT, which in a few left the potential's cell as it was.", "Our list of phases has no other structure of this formula, so none was compared.", "The gap in r²SCAN+rVV10 is typically 20 to 30% too narrow, by our tests."], "values": {"formation_energy_eV_per_atom": -1.0, "energy_above_hull_meV_per_atom": 11, "cohesive_energy_eV_per_atom": 3.39, "band_gap_eV": 2.42, "gap_is_direct": true, "least_direct_gap_eV": 2.42, "density_g_per_cm3": 3.37, "volume_Å3_per_atom": 25.97, "magnetic_order": "none", "formation_energy_with_spin_orbit_eV_per_atom": -0.998, "band_gap_with_spin_orbit_eV": 2.42, "least_direct_gap_with_spin_orbit_eV": 2.42, "dimensions_of_bonding": 3, "is_polar": false, "nearest_neighbours_Å": {"Sn–S": 2.39, "Cd–S": 2.55, "Na–S": 2.76, "K–S": 3.2}, "neighbours": {"K": "8 S (4 at 3.20 and 4 at 3.59 Å) [KS₈ triangular dodecahedron]", "Na": "4 S at 2.76 Å [NaS₄, with angles of 95 and 144°]", "Cd": "4 S at 2.55 Å [CdS₄, with angles of 96 and 141°]", "Sn": "4 S at 2.39 Å [SnS₄ tetrahedron, angles 106 to 116°]", "S": "1 Sn at 2.39 Å, 1 Cd at 2.55 Å, 1 Na at 2.76 Å and 2 K at 3.20 and 3.59 Å"}, "lowest_mixture_of_other_formulas": [{"formula": "K2CdSnS4", "space_group": "C2/c", "share_of_atoms": 0.5, "formation_energy_eV_per_atom": -1.036, "structure_is_from": "the Materials Project"}, {"formula": "Na2SnS3", "space_group": "C2/c", "share_of_atoms": 0.375, "formation_energy_eV_per_atom": -1.053, "structure_is_by_analogy": true}, {"formula": "CdS", "space_group": "P6_3mc", "share_of_atoms": 0.125, "formation_energy_eV_per_atom": -0.786, "structure_is_from": "the Materials Project"}], "energy_above_that_mixture_meV_per_atom": 11}, "structure": {"cell": {"a": 7.009, "c": 8.46}, "sites": [["K", "2a", 0, 0, 0], ["Na", "2c", 0, 0.5, 0.25], ["Cd", "2d", 0, 0.5, 0.75], ["Sn", "2b", 0, 0, 0.5], ["S", "8g", 0.193, 0.2157, 0.6504]], "relaxed_in": "r²SCAN+rVV10", "before_relaxation": {"source": "a calculated one from the Open Quantum Materials Database", "space_group": "I-4", "cell": {"a": 6.995, "c": 9.042}, "sites": [["K", "2a", 0, 0, 0], ["Na", "2c", 0, 0.5, 0.25], ["Cd", "2d", 0, 0.5, 0.75], ["Sn", "2b", 0, 0, 0.5], ["S", "8g", 0.1922, 0.2181, 0.644]]}}, "notes_on_the_results": {"notes": ["Through its 4 S, Na shares corners with 4 Cd and 4 Sn. Through its 4 S, Cd shares corners with 4 Na and 4 Sn. Through its 4 S, Sn shares corners with 4 Na and 4 Cd. That count leaves out K.", "The formation energy is relative to bcc K, bcc Na, hcp Cd, grey Sn and orthorhombic S₈.", "No moments survive from a start with parallel spins.", "The band gap is direct, at Γ."], "on_the_method": {"known_error": "On compounds with a large volume per atom in our tests, it missed measured formation enthalpies by 0.06 eV per atom and volumes by 1.7% on average. Its competing phases and elements may have used any of our builds. Put on one zero, their energies agreed within 0.13 meV per atom in nine of ten, but about one magnetic run in fifty ended in another state."}}, "run_times": {"relaxation_and_ground_state": ["The learned potential PET-MAD, first guess at the structure, which DFT may not use (8 atoms): 9 s on 4 vCPUs (AMD EPYC).", "r²SCAN+rVV10 single point, 3 runs (8 atoms): from 6 s (3×3×3 k-mesh) to 16 s (4×4×4 k-mesh, spin-polarised) on 4 vCPUs, summing to 31 s.", "r²SCAN+rVV10 relaxation (8 atoms, 4×4×4 k-mesh, 6 steps): 18 s on 4 vCPUs (Intel Xeon).", "r²SCAN+rVV10 single point with band energies, 2 runs (8 atoms, 4×4×4 k-mesh): 9 s (bands at 54 k-points) and 10 s (bands at 3 k-points) on 4 vCPUs.", "r²SCAN+rVV10+SOC single point with band energies (8 atoms, 3×3×3 k-mesh, bands at 7 k-points): 14 s on 4 vCPUs (Intel Xeon).", "Together these used 6.1 vCPU-minutes."]}}